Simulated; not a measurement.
{"formula": "K2MnCr2Te6", "space_group": "C2/m", "property": "plasma frequency and Fermi velocity", "method": {"name": "r²SCAN+rVV10", "program": "The DFT code and BoltzTraP2 26.3.1", "known_error": "In our tests on 28 metals, its plasma frequencies missed the measured ones by 13% in the median and were mostly too high, most of all in the magnets Fe and FeSn, at 1.7 and 2.6 times the measured."}, "notes": ["BoltzTraP2 interpolated the bands from 462 irreducible k-points. The sums over the Fermi surface are at 300 K, without spin–orbit coupling. The plasma frequency is Drude's, unscreened. All electrons are taken to have one mean free path λ, which isn't calculated. Correlations that make electrons heavier are left out.", "These are the figures of the magnetic order that is given, and can change much with that order.", "The remaining notes are on the crystal's structure and ground state.", "r²SCAN+rVV10 can give a metal moments that are too large, or that the real one lacks, and can choose the wrong order."], "caution": "Some of these results are doubtful; see the notes after them.", "values": {"plasma_frequency_eV": 0.76, "rms_fermi_velocity_1e5_m_per_s": 1.75, "resistivity_times_mean_free_path_1e-16_ohm_m2": 171, "lowest_plasma_frequency_eV": 0.42, "highest_plasma_frequency_eV": 0.89, "resistivity_times_mean_free_path_along_best_axis_1e-16_ohm_m2": 132, "resistivity_times_mean_free_path_along_worst_axis_1e-16_ohm_m2": 364, "spin_polarisation_of_current_percent": 99}, "structure": {"cell": {"a": 6.949, "b": 12.037, "c": 8.453, "beta": 105.94}, "sites": [["K", "4g", 0, 0.1667, 0], ["Mn", "2c", 0, 0, 0.5], ["Cr", "4h", 0, 0.3322, 0.5], ["Te", "4i", 0.2729, 0, 0.3185], ["Te", "8j", 0.2279, 0.1646, 0.6816]], "relaxed_in": "r²SCAN+rVV10", "starting_structure": "a calculated one from the Alexandria database"}, "ground_state": {"method": "r²SCAN+rVV10", "program": "dft", "energy_above_hull_meV_per_atom": 27, "magnetic_order": "ferromagnetic", "kind_of_order_is_decided_in_this_method": false}, "notes_on_the_results": {"notes": ["The plasma frequency is 0.89 eV at 6° from a, 0.87 along b and 0.42 at 6° from the normal to the ab plane, with a root mean square of 0.76.", "The resistivity times λ is 132 × 10⁻¹⁶ Ω m² at 6° from the normal to the bc plane, 138 along b and 364 at 6° from c, with a harmonic mean of 171.", "The mean plasma frequency is 0.75 eV for the majority spin and 0.04 eV for the minority spin, which add in squares. In these sums the two spins have 0.22 and 0.00 states per eV and atom. With one relaxation time, the current's spin polarisation is 99%, in favour of the majority spin.", "In this method it has few carriers, whose number rests on a slight overlap of the bands, so these figures are only rough.", "The remaining notes are on the crystal's structure and ground state.", "The magnetic order is undecided, since the lowest states are too close to rank with confidence.", "Spin–orbit coupling takes the ground state's density of states at the Fermi level from 0.21 to 0.27 per eV per atom."]}, "run_times": {"this_property": ["r²SCAN+rVV10 single point with band energies, 5 runs (11 atoms, 294 k-points, spin-polarised): from 71 s (bands at 72 k-points) to 97 s (bands at 462 k-points) on 16 vCPUs (Intel Xeon), summing to 6.9 min.", "BoltzTraP2, band interpolation and Boltzmann transport, 3 runs (11 atoms, 6 bands): from 3 s (185 irreducible k-points) to 5 s (462 irreducible k-points) on 4 vCPUs (AMD EPYC), summing to 12 s.", "Together these used 1.9 vCPU-hours."]}}